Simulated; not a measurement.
{"formula": "La6Mg2Ag", "space_group": "C2/m", "property": "relaxed structure and formation energy", "method": {"name": "r²SCAN", "program": "dft", "known_error": "On alloys and other crystals with few anions or none in our tests, it missed measured formation enthalpies by 0.05 eV per atom and volumes by 1.5% on average. Its competing phases and elements may have used any of our builds. Put on one zero, their energies agreed within 0.13 meV per atom in nine of ten, but about one magnetic run in fifty ended in another state."}, "notes": ["The hull is built from a list of measured and predicted phases of these elements, in the same method. Most of those were relaxed by a learned potential and then loosely by DFT, which in a few left the potential's cell as it was.", "In our tests the cohesive energies of 22 transition metals missed by 0.4 eV per atom on average, and a compound carries its elements' errors in proportion.", "The states at the Fermi level are averaged over about 0.1 eV.", "A label such as La1 counts that element's sites, in the structure's order.", "The formation energy is relative to double hcp La, hcp Mg and fcc Ag.", "Our list of phases has no other structure of this formula, so none was compared."], "caution": "Some of these results are doubtful; see the notes after them.", "structure": {"cell": {"a": 17.121, "b": 3.735, "c": 11.707, "beta": 128.42}, "sites": [["La", "4i", 0.0475, 0, 0.6894], ["La", "4i", 0.2984, 0, 0.399], ["La", "4i", 0.3239, 0, 0.9649], ["Mg", "4i", 0.4188, 0, 0.7749], ["Ag", "2a", 0, 0, 0]], "relaxed_in": "r²SCAN", "before_relaxation": {"source": "a calculated one from the Alexandria database", "space_group": "C2/m", "cell": {"a": 17.112, "b": 3.736, "c": 11.676, "beta": 128.87}, "sites": [["La", "4i", 0.0461, 0, 0.6895], ["La", "4i", 0.3018, 0, 0.3982], ["La", "4i", 0.3214, 0, 0.9608], ["Mg", "4i", 0.4162, 0, 0.7702], ["Ag", "2a", 0, 0, 0]]}}, "values": {"formation_energy_eV_per_atom": -0.053, "energy_above_hull_meV_per_atom": 74, "cohesive_energy_eV_per_atom": 3.37, "band_gap_eV": 0.0, "states_at_fermi_level_per_eV_per_atom": 0.99, "unenhanced_sommerfeld_coefficient_mJ_per_K2_per_mol_of_atoms": 2.34, "density_g_per_cm3": 5.61, "volume_Å3_per_atom": 32.58, "magnetic_order": "antiferromagnetic", "kind_of_order_is_decided_in_this_method": false, "net_moment_μB_per_formula_unit": 0.0, "dimensions_of_bonding": 3, "is_polar": false, "nearest_neighbours_Å": {"Mg–Ag": 2.79, "La–Ag": 3.35, "La–Mg": 3.46}, "neighbours": {"La1": "2 Mg at 3.48 Å and 10 La at 3.65 to 3.90 Å", "La2": "3 Mg (2 at 3.47 and 1 at 3.51 Å) and 10 La at 3.73 to 4.09 Å", "La3": "2 Ag at 3.35 Å, 2 Mg at 3.46 and 3.48 Å and 9 La at 3.63 to 3.86 Å", "Mg": "2 Ag at 2.79 Å (84° apart) and 7 La at 3.46 to 3.51 Å", "Ag": "4 Mg at 2.79 Å and 4 La at 3.35 Å"}, "shortest_distances_of_other_pairs_Å": {"Mg–Mg": 3.73, "Ag–Ag": 3.73}, "lowest_mixture_of_other_formulas": [{"formula": "La4Mg", "space_group": "I4/mmm", "share_of_atoms": 0.667, "formation_energy_eV_per_atom": -0.065, "structure_is_from": "the Materials Project"}, {"formula": "LaMgAg", "space_group": "P-62m", "share_of_atoms": 0.267, "formation_energy_eV_per_atom": -0.268, "structure_is_from": "the Materials Project"}, {"formula": "La2Ag", "space_group": "Pnma", "share_of_atoms": 0.067, "formation_energy_eV_per_atom": -0.181, "structure_is_by_analogy": true}], "energy_above_that_mixture_meV_per_atom": 74}, "notes_on_the_results": {"notes": ["DFT reaches this structure both by itself and after a learned potential has taken the relaxation's first steps. No distortion of lower symmetry was looked for, except any that an order of spins or orbitals brings, so the crystal may be unstable against one.", "The magnetic order is undecided, since the lowest states are too close to rank with confidence. DFT often gives a metal weak moments that the real one lacks, so this one's may not be real."]}, "run_times": {"relaxation_and_ground_state": ["The learned potential PET-MAD, first guess at the structure, which DFT may not use (9 atoms): 18 s on 4 vCPUs (AMD EPYC).", "r²SCAN single point, 3 runs (9 atoms): from 9 s (120 k-points, light settings) to 57 s (40 k-points, spin-polarised) on 4 vCPUs (AMD EPYC), summing to 1.8 min.", "r²SCAN single point, 13 runs (spin-polarised): from 22 s (9 atoms, 120 k-points, light settings) to 95 s (18 atoms, 60 k-points, light settings) on 16 vCPUs (AMD EPYC), summing to 12 min.", "r²SCAN relaxation, 2 runs (9 atoms, spin-polarised): 30 s (48 k-points, 3 steps) and 86 s (144 k-points, 7 steps) on 16 vCPUs (AMD EPYC).", "r²SCAN single point with band energies (9 atoms, 324 k-points, bands at 225 k-points, spin-polarised): 2.5 min on 16 vCPUs (AMD EPYC).", "Together these used 4.5 vCPU-hours."]}}